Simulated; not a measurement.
{"material": "amorphous Al₂Mg₂O₅ on GaN", "family": "amorphous insulators on GaN and silicon carbide", "design": {"channel": "GaN", "host": "Mg", "guest": "Al", "share": 0.5, "nitrogen": 0}, "what": "one periodic stack of amorphous Al₂Mg₂O₅ and GaN(0001), with two interfaces", "formula": "Al30Ga120Mg30H18N120O84", "method": "Quenched from the melt with the learned potential PET-MAD, and partly relaxed in r²SCAN with the channel's inner planes held. The barriers use this stack's line-up, HSE06 edges for the channel, and dielectric-dependent PBE0 edges for the vibrating glass. The channel is two mirrored halves, whose backs are capped with hydrogen and face each other across a gap.", "check_against_measurements": {"summary": "Barriers for holes were compared with 18 photoemission values from three groups, mostly of simple oxides on GaN. A change of insulator within one group's values was 0.63 eV off, against 1.03 eV for predicting no change, but among the metal oxides alone it was hardly better than predicting no change. Barriers for electrons failed the same check (1.6 eV off, no better than no change), and oxynitrides, the interface's own dipole and the other properties are unchecked.", "properties": {"barrier for holes": {"bar": "missed, with an error in a change of 0.63 eV, where 0.5 was allowed and predicting no change gives 1.03", "least_change_taken_as_resolved": "0.65 eV"}}, "failed": {"barrier for electrons": "an error in a change of 1.63 eV, against a bar of 0.50 and 1.60 for predicting no change"}}, "known_limit": "Against 12 measured cases on GaN and SiC, ten of this method's conduction edges were within about 0.8 eV, as often high as low. MgO's was about 3 eV too low, and that of an oxide of Al and Ti 1.5 eV too high. So a change in the barrier for electrons between insulators was no better than predicting none.", "caveats": ["By our own rule, a cell is partly crystallised if its cations' strongest Bragg peak is over half a perfect crystal's. Glassy ones have 0.15 to 0.4 of it, and some lie between.", "The hybrid's gaps of these glasses can miss those of real films by about 2 eV either way. Silica's is 9.9 eV against a measured 8.9 (Afanas'ev and Stesmans, 2000), and MgO's barriers on GaN are 2.3 eV for holes and 0.1 for electrons, against a measured 1.2 and 2.8 (Supardan and colleagues, 2019)."], "against_photoemission": "This very pair wasn't compared. In the check's Al₂O₃ on GaN, the insulator's conduction edge over the channel's valence edge is 0.13 eV above the median of 3 series of measurements (whose values span 0.8 eV), and the barrier for holes is within 0.1 eV of the median of 2 series of measurements (whose values span 0.8 eV). In the check's Al₀.₆₄Ti₀.₃₆O₁.₆₈ on GaN, the insulator's conduction edge over the channel's valence edge is 1.55 eV above one group's measured value, and the barrier for holes is 0.66 eV above one group's measured value. In the check's MgO on GaN, the insulator's conduction edge over the channel's valence edge is 2.91 eV below one group's measured value, and the barrier for holes is 1.12 eV above one group's measured value. This design may miss by another amount.", "quench_ps": 13.8, "partly_crystallised": false, "strongest_bragg_peak_of_the_cations": 0.232, "barriers_ev": {"electrons": 2.108, "holes": 1.333}, "r2scan_gap_at_one_k_point_ev": 1.754, "largest_force_left_ev_angstrom": 0.131, "structure_from_learned_potential": {"lattice_angstrom": [[9.567, 5.524, 0.0], [-9.567, 5.524, 0.0], [0.0, 0.0, 48.204]], "sites_fractional": [["Ga", 0.0037, 0.5045, 0.5813], ["Ga", 0.1617, 0.8242, 0.581], ["Ga", 0.0036, 0.0006, 0.5806], ["Ga", 0.174, 0.3409, 0.5803], ["Ga", 0.3431, 0.6738, 0.5808], ["Ga", 0.3332, 0.1613, 0.5843], ["Ga", 0.5041, 0.5011, 0.5788], ["Ga", 0.6747, 0.8416, 0.5818], ["Ga", 0.5011, 0.0022, 0.5808], ["Ga", 0.6667, 0.3335, 0.582], ["Ga", 0.8362, 0.6663, 0.5835], ["Ga", 0.8424, 0.1716, 0.5813], ["N", 0.1735, 0.6653, 0.568], ["N", 0.3308, 0.9957, 0.5688], ["N", 0.1725, 0.1707, 0.5698], ["N", 0.3402, 0.5061, 0.5674], ["N", 0.5079, 0.8399, 0.5681], ["N", 0.4977, 0.3288, 0.5685], ["N", 0.6726, 0.6726, 0.5695], ["N", 0.8391, 0.0047, 0.5679], ["N", 0.672, 0.1693, 0.5696], ["N", 0.8333, 0.4997, 0.5688], ["N", 0.9978, 0.8315, 0.5679], ["N", 0.0053, 0.338, 0.5679], ["Ga", 0.1676, 0.6664, 0.5277], ["Ga", 0.3326, 0.9996, 0.5283], ["Ga", 0.1682, 0.1672, 0.5285], ["Ga", 0.3339, 0.501, 0.5273], ["Ga", 0.5012, 0.8342, 0.5277], ["Ga", 0.4991, 0.3316, 0.528], ["Ga", 0.6687, 0.6684, 0.5283], ["Ga", 0.834, 0.0005, 0.5277], ["Ga", 0.6677, 0.1673, 0.5283], ["Ga", 0.8331, 0.5002, 0.5283], ["Ga", 0.9991, 0.8325, 0.5279], ["Ga", 0.0005, 0.3341, 0.5277], ["N", 0.0, 0.5, 0.5149], ["N", 0.1667, 0.8333, 0.5149], ["N", 0.0, 0.0, 0.5149], ["N", 0.1667, 0.3333, 0.5149], ["N", 0.3333, 0.6667, 0.5149], ["N", 0.3333, 0.1667, 0.5149], ["N", 0.5, 0.5, 0.5149], ["N", 0.6667, 0.8333, 0.5149], ["N", 0.5, 0.0, 0.5149], ["N", 0.6667, 0.3333, 0.5149], ["N", 0.8333, 0.6667, 0.5149], ["N", 0.8333, 0.1667, 0.5149], ["Ga", 0.0, 0.5, 0.4743], ["Ga", 0.1667, 0.8333, 0.4743], ["Ga", 0.0, 0.0, 0.4743], ["Ga", 0.1667, 0.3333, 0.4743], ["Ga", 0.3333, 0.6667, 0.4743], ["Ga", 0.3333, 0.1667, 0.4743], ["Ga", 0.5, 0.5, 0.4743], ["Ga", 0.6667, 0.8333, 0.4743], ["Ga", 0.5, 0.0, 0.4743], ["Ga", 0.6667, 0.3333, 0.4743], ["Ga", 0.8333, 0.6667, 0.4743], ["Ga", 0.8333, 0.1667, 0.4743], ["N", 0.1667, 0.6667, 0.461], ["N", 0.3333, 1.0, 0.461], ["N", 0.1667, 0.1667, 0.461], ["N", 0.3333, 0.5, 0.461], ["N", 0.5, 0.8333, 0.461], ["N", 0.5, 0.3333, 0.461], ["N", 0.6667, 0.6667, 0.461], ["N", 0.8333, 1.0, 0.461], ["N", 0.6667, 0.1667, 0.461], ["N", 0.8333, 0.5, 0.461], ["N", 0.0, 0.8333, 0.461], ["N", 1.0, 0.3333, 0.461], ["Ga", 0.1667, 0.6667, 0.4204], ["Ga", 0.3333, 1.0, 0.4204], ["Ga", 0.1667, 0.1667, 0.4204], ["Ga", 0.3333, 0.5, 0.4204], ["Ga", 0.5, 0.8333, 0.4204], ["Ga", 0.5, 0.3333, 0.4204], ["Ga", 0.6667, 0.6667, 0.4204], ["Ga", 0.8333, 1.0, 0.4204], ["Ga", 0.6667, 0.1667, 0.4204], ["Ga", 0.8333, 0.5, 0.4204], ["Ga", 0.0, 0.8333, 0.4204], ["Ga", 1.0, 0.3333, 0.4204], ["N", 0.0, 0.5, 0.4071], ["N", 0.1667, 0.8333, 0.4071], ["N", 0.0, 0.0, 0.4071], ["N", 0.1667, 0.3333, 0.4071], ["N", 0.3333, 0.6667, 0.4071], ["N", 0.3333, 0.1667, 0.4071], ["N", 0.5, 0.5, 0.4071], ["N", 0.6667, 0.8333, 0.4071], ["N", 0.5, 0.0, 0.4071], ["N", 0.6667, 0.3333, 0.4071], ["N", 0.8333, 0.6667, 0.4071], ["N", 0.8333, 0.1667, 0.4071], ["Ga", 0.0, 0.5, 0.3665], ["Ga", 0.1667, 0.8333, 0.3665], ["Ga", 0.0, 0.0, 0.3665], ["Ga", 0.1667, 0.3333, 0.3665], ["Ga", 0.3333, 0.6667, 0.3665], ["Ga", 0.3333, 0.1667, 0.3665], ["Ga", 0.5, 0.5, 0.3665], ["Ga", 0.6667, 0.8333, 0.3665], ["Ga", 0.5, 0.0, 0.3665], ["Ga", 0.6667, 0.3333, 0.3665], ["Ga", 0.8333, 0.6667, 0.3665], ["Ga", 0.8333, 0.1667, 0.3665], ["N", 0.1667, 0.6667, 0.3533], ["N", 0.3333, 1.0, 0.3533], ["N", 0.1667, 0.1667, 0.3533], ["N", 0.3333, 0.5, 0.3533], ["N", 0.5, 0.8333, 0.3533], ["N", 0.5, 0.3333, 0.3533], ["N", 0.6667, 0.6667, 0.3533], ["N", 0.8333, 1.0, 0.3533], ["N", 0.6667, 0.1667, 0.3533], ["N", 0.8333, 0.5, 0.3533], ["N", 0.0, 0.8333, 0.3533], ["N", 1.0, 0.3333, 0.3533], ["H", 0.3333, 1.0, 0.3321], ["H", 0.1667, 0.1667, 0.3321], ["H", 0.3333, 0.5, 0.3321], ["H", 0.5, 0.8333, 0.3321], ["H", 0.6667, 0.6667, 0.3321], ["H", 0.6667, 0.1667, 0.3321], ["H", 0.8333, 0.5, 0.3321], ["H", 0.0, 0.8333, 0.3321], ["H", 1.0, 0.3333, 0.3321], ["Ga", 0.0031, 0.5035, 0.9989], ["Ga", 0.1679, 0.8363, 0.9995], ["Ga", 0.9964, 0.0021, 0.0022], ["Ga", 0.1739, 0.3343, 0.9995], ["Ga", 0.3389, 0.6697, 0.9994], ["Ga", 0.3295, 0.1637, 0.0001], ["Ga", 0.5044, 0.5089, 0.9999], ["Ga", 0.6682, 0.8405, 0.0013], ["Ga", 0.5035, 0.006, 0.9984], ["Ga", 0.6667, 0.3411, 0.9997], ["Ga", 0.8396, 0.6726, 1.0], ["Ga", 0.8366, 0.1765, 0.0003], ["N", 0.1701, 0.67, 0.0121], ["N", 0.3362, 0.0017, 0.0127], ["N", 0.1674, 0.1669, 0.014], ["N", 0.3378, 0.5037, 0.014], ["N", 0.5007, 0.8393, 0.0133], ["N", 0.4961, 0.3359, 0.0122], ["N", 0.6715, 0.6734, 0.013], ["N", 0.8322, 0.0069, 0.014], ["N", 0.6667, 0.1738, 0.0133], ["N", 0.8367, 0.5033, 0.0132], ["N", 0.0024, 0.8364, 0.0143], ["N", 0.007, 0.3388, 0.0126], ["Ga", 0.1672, 0.667, 0.0531], ["Ga", 0.334, 0.0, 0.0535], ["Ga", 0.1672, 0.1672, 0.0542], ["Ga", 0.334, 0.5005, 0.0539], ["Ga", 0.4995, 0.8342, 0.0537], ["Ga", 0.4994, 0.3336, 0.0534], ["Ga", 0.6675, 0.6674, 0.0538], ["Ga", 0.8331, 0.0011, 0.0543], ["Ga", 0.6663, 0.1673, 0.0535], ["Ga", 0.8341, 0.5002, 0.0536], ["Ga", 0.0004, 0.8333, 0.0542], ["Ga", 0.0013, 0.3343, 0.0534], ["N", 0.0, 0.5, 0.0672], ["N", 0.1667, 0.8333, 0.0672], ["N", 0.0, 0.0, 0.0672], ["N", 0.1667, 0.3333, 0.0672], ["N", 0.3333, 0.6667, 0.0672], ["N", 0.3333, 0.1667, 0.0672], ["N", 0.5, 0.5, 0.0672], ["N", 0.6667, 0.8333, 0.0672], ["N", 0.5, 0.0, 0.0672], ["N", 0.6667, 0.3333, 0.0672], ["N", 0.8333, 0.6667, 0.0672], ["N", 0.8333, 0.1667, 0.0672], ["Ga", 0.0, 0.5, 0.1078], ["Ga", 0.1667, 0.8333, 0.1078], ["Ga", 0.0, 0.0, 0.1078], ["Ga", 0.1667, 0.3333, 0.1078], ["Ga", 0.3333, 0.6667, 0.1078], ["Ga", 0.3333, 0.1667, 0.1078], ["Ga", 0.5, 0.5, 0.1078], ["Ga", 0.6667, 0.8333, 0.1078], ["Ga", 0.5, 0.0, 0.1078], ["Ga", 0.6667, 0.3333, 0.1078], ["Ga", 0.8333, 0.6667, 0.1078], ["Ga", 0.8333, 0.1667, 0.1078], ["N", 0.1667, 0.6667, 0.121], ["N", 0.3333, 1.0, 0.121], ["N", 0.1667, 0.1667, 0.121], ["N", 0.3333, 0.5, 0.121], ["N", 0.5, 0.8333, 0.121], ["N", 0.5, 0.3333, 0.121], ["N", 0.6667, 0.6667, 0.121], ["N", 0.8333, 1.0, 0.121], ["N", 0.6667, 0.1667, 0.121], ["N", 0.8333, 0.5, 0.121], ["N", 0.0, 0.8333, 0.121], ["N", 1.0, 0.3333, 0.121], ["Ga", 0.1667, 0.6667, 0.1616], ["Ga", 0.3333, 1.0, 0.1616], ["Ga", 0.1667, 0.1667, 0.1616], ["Ga", 0.3333, 0.5, 0.1616], ["Ga", 0.5, 0.8333, 0.1616], ["Ga", 0.5, 0.3333, 0.1616], ["Ga", 0.6667, 0.6667, 0.1616], ["Ga", 0.8333, 1.0, 0.1616], ["Ga", 0.6667, 0.1667, 0.1616], ["Ga", 0.8333, 0.5, 0.1616], ["Ga", 0.0, 0.8333, 0.1616], ["Ga", 1.0, 0.3333, 0.1616], ["N", 0.0, 0.5, 0.1749], ["N", 0.1667, 0.8333, 0.1749], ["N", 0.0, 0.0, 0.1749], ["N", 0.1667, 0.3333, 0.1749], ["N", 0.3333, 0.6667, 0.1749], ["N", 0.3333, 0.1667, 0.1749], ["N", 0.5, 0.5, 0.1749], ["N", 0.6667, 0.8333, 0.1749], ["N", 0.5, 0.0, 0.1749], ["N", 0.6667, 0.3333, 0.1749], ["N", 0.8333, 0.6667, 0.1749], ["N", 0.8333, 0.1667, 0.1749], ["Ga", 0.0, 0.5, 0.2155], ["Ga", 0.1667, 0.8333, 0.2155], ["Ga", 0.0, 0.0, 0.2155], ["Ga", 0.1667, 0.3333, 0.2155], ["Ga", 0.3333, 0.6667, 0.2155], ["Ga", 0.3333, 0.1667, 0.2155], ["Ga", 0.5, 0.5, 0.2155], ["Ga", 0.6667, 0.8333, 0.2155], ["Ga", 0.5, 0.0, 0.2155], ["Ga", 0.6667, 0.3333, 0.2155], ["Ga", 0.8333, 0.6667, 0.2155], ["Ga", 0.8333, 0.1667, 0.2155], ["N", 0.1667, 0.6667, 0.2288], ["N", 0.3333, 1.0, 0.2288], ["N", 0.1667, 0.1667, 0.2288], ["N", 0.3333, 0.5, 0.2288], ["N", 0.5, 0.8333, 0.2288], ["N", 0.5, 0.3333, 0.2288], ["N", 0.6667, 0.6667, 0.2288], ["N", 0.8333, 1.0, 0.2288], ["N", 0.6667, 0.1667, 0.2288], ["N", 0.8333, 0.5, 0.2288], ["N", 0.0, 0.8333, 0.2288], ["N", 1.0, 0.3333, 0.2288], ["H", 0.3333, 1.0, 0.25], ["H", 0.1667, 0.1667, 0.25], ["H", 0.3333, 0.5, 0.25], ["H", 0.5, 0.8333, 0.25], ["H", 0.6667, 0.6667, 0.25], ["H", 0.6667, 0.1667, 0.25], ["H", 0.8333, 0.5, 0.25], ["H", 0.0, 0.8333, 0.25], ["H", 1.0, 0.3333, 0.25], ["O", 0.8047, 0.5086, 0.9168], ["O", 0.1559, 0.4687, 0.9079], ["O", 0.9539, 0.7512, 0.7234], ["Al", 0.2335, 0.048, 0.7379], ["Al", 0.869, 0.0226, 0.6343], ["O", 0.281, 0.1831, 0.8219], ["Mg", 0.7461, 0.6387, 0.7269], ["O", 0.5328, 0.1606, 0.6712], ["O", 0.8375, 0.9848, 0.7212], ["Mg", 0.2182, 0.7066, 0.7283], ["O", 0.9952, 0.4942, 0.6193], ["O", 0.5911, 0.4611, 0.6686], ["O", 0.0372, 0.3579, 0.6668], ["O", 0.6159, 0.7893, 0.8465], ["O", 0.7052, 0.2351, 0.7596], ["O", 0.1778, 0.4443, 0.7611], ["O", 0.811, 0.6099, 0.7673], ["Al", 0.5279, 0.865, 0.6348], ["Al", 0.8491, 0.9656, 0.758], ["Mg", 0.8178, 0.3531, 0.9438], ["Mg", 0.1504, 0.8909, 0.8926], ["Mg", 0.8119, 0.4349, 0.7472], ["O", 0.6386, 0.6917, 0.7021], ["O", 0.5079, 0.2925, 0.8578], ["O", 0.9549, 0.9074, 0.7724], ["O", 0.2329, 0.6772, 0.8034], ["Al", 0.0832, 0.8442, 0.6985], ["O", 0.7589, 0.0085, 0.9172], ["Mg", 0.6014, 0.7282, 0.8886], ["Al", 0.6816, 0.0242, 0.9486], ["Mg", 0.4271, 0.9345, 0.8599], ["Mg", 0.2735, 0.6689, 0.8981], ["O", 0.085, 0.2248, 0.8085], ["Mg", 0.4643, 0.3522, 0.7382], ["O", 0.1164, 0.0192, 0.7068], ["Mg", 0.6948, 0.9831, 0.8388], ["Mg", 0.5131, 0.1859, 0.9413], ["Mg", 0.8876, 0.3535, 0.8384], ["Mg", 0.3861, 0.5518, 0.7514], ["Mg", 0.2105, 0.4297, 0.6934], ["Mg", 0.6852, 0.3638, 0.6881], ["O", 0.1531, 0.8489, 0.9614], ["Mg", 0.8084, 0.1718, 0.7308], ["Mg", 0.9424, 0.5436, 0.8862], ["Mg", 0.645, 0.3522, 0.8932], ["Al", 0.5438, 0.1169, 0.7459], ["O", 0.6878, 0.6997, 0.9231], ["Al", 0.9693, 0.6426, 0.6411], ["O", 0.5048, 0.0036, 0.6199], ["O", 0.3546, 0.6497, 0.962], ["O", 0.2058, 0.3424, 0.9621], ["O", 0.3247, 0.7355, 0.8598], ["Al", 0.699, 0.5549, 0.941], ["O", 0.2066, 0.3061, 0.867], ["O", 0.6201, 0.0326, 0.8696], ["Al", 0.6473, 0.4248, 0.8375], ["Mg", 0.0116, 0.6756, 0.9416], ["O", 0.6944, 0.8963, 0.6203], ["O", 0.9344, 0.1569, 0.7603], ["O", 0.1855, 0.9217, 0.7666], ["Mg", 0.6164, 0.1664, 0.8002], ["Mg", 0.9272, 0.2342, 0.7953], ["O", 0.3936, 0.7281, 0.7436], ["O", 0.5156, 0.4966, 0.7669], ["O", 0.6184, 0.3188, 0.6202], ["O", 0.3025, 0.0104, 0.8701], ["O", 0.6586, 0.4354, 0.7235], ["O", 0.9047, 0.2544, 0.8782], ["O", 0.9935, 0.9984, 0.9646], ["Al", 0.505, 0.5331, 0.6891], ["Al", 0.6372, 0.4816, 0.6344], ["O", 0.8171, 0.1837, 0.9625], ["O", 0.1044, 0.7033, 0.9028], ["O", 0.2553, 0.8844, 0.709], ["O", 0.5907, 0.0142, 0.7237], ["O", 0.997, 0.9937, 0.6188], ["Al", 0.5266, 0.6114, 0.839], ["O", 0.3118, 0.1431, 0.9597], ["O", 0.4844, 0.9876, 0.7722], ["Al", 0.0893, 0.3621, 0.8791], ["O", 0.1026, 0.7761, 0.6165], ["O", 0.8972, 0.1866, 0.6191], ["O", 0.5009, 0.502, 0.6175], ["O", 0.4765, 0.3245, 0.9162], ["O", 0.4582, 0.7189, 0.9126], ["Mg", 0.8528, 0.8946, 0.9342], ["O", 0.6777, 0.8848, 0.7683], ["Al", 0.9908, 0.0745, 0.7004], ["O", 0.0753, 0.2476, 0.7128], ["O", 0.055, 0.9447, 0.9173], ["Mg", 0.1333, 0.9471, 0.6357], ["Al", 0.5372, 0.8827, 0.7531], ["Mg", 0.3114, 0.8858, 0.7934], ["Al", 0.9935, 0.7644, 0.7604], ["Al", 0.7452, 0.1277, 0.8942], ["O", 0.8422, 0.3414, 0.7113], ["O", 0.8461, 0.6689, 0.9619], ["O", 0.6792, 0.2168, 0.9147], ["O", 0.3265, 0.1143, 0.6224], ["O", 0.3799, 0.4434, 0.7161], ["O", 0.0078, 0.5041, 0.9596], ["O", 0.4184, 0.154, 0.7343], ["O", 0.9622, 0.4218, 0.7985], ["Mg", 0.3961, 0.3593, 0.8828], ["Al", 0.9774, 0.4493, 0.6883], ["O", 0.3723, 0.5241, 0.6666], ["O", 0.0872, 0.478, 0.8525], ["O", 0.6406, 0.5687, 0.8212], ["Mg", 0.4572, 0.9793, 0.6915], ["O", 0.432, 0.0337, 0.8226], ["Mg", 0.1312, 0.0834, 0.7913], ["Al", 0.137, 0.9939, 0.95], ["Mg", 0.6905, 0.8805, 0.6923], ["O", 0.4011, 0.696, 0.6188], ["O", 0.3415, 0.5092, 0.8272], ["O", 0.8067, 0.6156, 0.6217], ["O", 0.6395, 0.3589, 0.8033], ["Al", 0.2285, 0.31, 0.8302], ["Al", 0.4946, 0.1507, 0.6365], ["Al", 0.3753, 0.1306, 0.8429], ["O", 0.2114, 0.184, 0.7552], ["O", 0.5395, 0.8826, 0.6699], ["Al", 0.521, 0.6926, 0.9442], ["O", 0.5287, 0.5426, 0.8714], ["O", 0.0648, 0.6399, 0.7576], ["O", 0.6561, 0.8565, 0.9623], ["O", 0.6579, 0.3639, 0.9615], ["Al", 0.1147, 0.2704, 0.7489], ["O", 0.8859, 0.511, 0.6675], ["Al", 0.3631, 0.5261, 0.6317], ["Al", 0.024, 0.3598, 0.6321], ["Mg", 0.3674, 0.3403, 0.9472], ["O", 0.1406, 0.5599, 0.7022], ["Al", 0.6537, 0.5165, 0.787], ["O", 0.528, 0.5318, 0.9598], ["Al", 0.1086, 0.5424, 0.7806], ["Mg", 0.174, 0.4857, 0.9475], ["O", 0.8849, 0.0166, 0.6697], ["O", 0.7898, 0.4451, 0.8581], ["Al", 0.2449, 0.6042, 0.8355], ["O", 0.0412, 0.801, 0.664], ["O", 0.1938, 0.3986, 0.6178], ["O", 0.5281, 0.0279, 0.9596], ["O", 0.7684, 0.1585, 0.8193]]}, "structure_after_r2scan": {"lattice_angstrom": [[9.567, 5.524, 0.0], [-9.567, 5.524, 0.0], [0.0, 0.0, 48.204]], "sites_fractional": [["Ga", 0.0021, 0.5021, 0.5817], ["Ga", 0.1603, 0.8221, 0.5817], ["Ga", 0.002, 0.9983, 0.5809], ["Ga", 0.1722, 0.3385, 0.5805], ["Ga", 0.3413, 0.6711, 0.5811], ["Ga", 0.3315, 0.1587, 0.5847], ["Ga", 0.5023, 0.4988, 0.5794], ["Ga", 0.6731, 0.839, 0.5819], ["Ga", 0.4996, 0.9993, 0.5812], ["Ga", 0.6652, 0.331, 0.5825], ["Ga", 0.8344, 0.6636, 0.584], ["Ga", 0.8403, 0.1686, 0.5814], ["N", 0.172, 0.6633, 0.5682], ["N", 0.3296, 0.9935, 0.569], ["N", 0.1712, 0.1686, 0.5699], ["N", 0.3388, 0.5039, 0.5676], ["N", 0.5063, 0.8373, 0.5682], ["N", 0.4966, 0.327, 0.5687], ["N", 0.671, 0.67, 0.5696], ["N", 0.8375, 0.0023, 0.5679], ["N", 0.6703, 0.1671, 0.5697], ["N", 0.8319, 0.4975, 0.569], ["N", 0.9963, 0.8292, 0.5681], ["N", 0.0036, 0.3356, 0.568], ["Ga", 0.1674, 0.6663, 0.528], ["Ga", 0.3323, 0.9992, 0.5285], ["Ga", 0.1681, 0.167, 0.5287], ["Ga", 0.3339, 0.5008, 0.5275], ["Ga", 0.501, 0.834, 0.5279], ["Ga", 0.4989, 0.3314, 0.5283], ["Ga", 0.6686, 0.6681, 0.5285], ["Ga", 0.8339, 0.0004, 0.5278], ["Ga", 0.6675, 0.1672, 0.5285], ["Ga", 0.833, 0.5, 0.5285], ["Ga", 0.9989, 0.8322, 0.5281], ["Ga", 0.0004, 0.334, 0.5279], ["N", 0.0, 0.5, 0.5149], ["N", 0.1667, 0.8333, 0.5149], ["N", 0.0, 0.0, 0.5149], ["N", 0.1667, 0.3333, 0.5149], ["N", 0.3333, 0.6667, 0.5149], ["N", 0.3333, 0.1667, 0.5149], ["N", 0.5, 0.5, 0.5149], ["N", 0.6667, 0.8333, 0.5149], ["N", 0.5, 0.0, 0.5149], ["N", 0.6667, 0.3333, 0.5149], ["N", 0.8333, 0.6667, 0.5149], ["N", 0.8333, 0.1667, 0.5149], ["Ga", 0.0, 0.5, 0.4743], ["Ga", 0.1667, 0.8333, 0.4743], ["Ga", 0.0, 0.0, 0.4743], ["Ga", 0.1667, 0.3333, 0.4743], ["Ga", 0.3333, 0.6667, 0.4743], ["Ga", 0.3333, 0.1667, 0.4743], ["Ga", 0.5, 0.5, 0.4743], ["Ga", 0.6667, 0.8333, 0.4743], ["Ga", 0.5, 0.0, 0.4743], ["Ga", 0.6667, 0.3333, 0.4743], ["Ga", 0.8333, 0.6667, 0.4743], ["Ga", 0.8333, 0.1667, 0.4743], ["N", 0.1667, 0.6667, 0.461], ["N", 0.3333, 1.0, 0.461], ["N", 0.1667, 0.1667, 0.461], ["N", 0.3333, 0.5, 0.461], ["N", 0.5, 0.8333, 0.461], ["N", 0.5, 0.3333, 0.461], ["N", 0.6667, 0.6667, 0.461], ["N", 0.8333, 1.0, 0.461], ["N", 0.6667, 0.1667, 0.461], ["N", 0.8333, 0.5, 0.461], ["N", 0.0, 0.8333, 0.461], ["N", 1.0, 0.3333, 0.461], ["Ga", 0.1667, 0.6667, 0.4204], ["Ga", 0.3333, 1.0, 0.4204], ["Ga", 0.1667, 0.1667, 0.4204], ["Ga", 0.3333, 0.5, 0.4204], ["Ga", 0.5, 0.8333, 0.4204], ["Ga", 0.5, 0.3333, 0.4204], ["Ga", 0.6667, 0.6667, 0.4204], ["Ga", 0.8333, 1.0, 0.4204], ["Ga", 0.6667, 0.1667, 0.4204], ["Ga", 0.8333, 0.5, 0.4204], ["Ga", 0.0, 0.8333, 0.4204], ["Ga", 1.0, 0.3333, 0.4204], ["N", 0.0, 0.5, 0.4071], ["N", 0.1667, 0.8333, 0.4071], ["N", 0.0, 0.0, 0.4071], ["N", 0.1667, 0.3333, 0.4071], ["N", 0.3333, 0.6667, 0.4071], ["N", 0.3333, 0.1667, 0.4071], ["N", 0.5, 0.5, 0.4071], ["N", 0.6667, 0.8333, 0.4071], ["N", 0.5, 0.0, 0.4071], ["N", 0.6667, 0.3333, 0.4071], ["N", 0.8333, 0.6667, 0.4071], ["N", 0.8333, 0.1667, 0.4071], ["Ga", 0.0, 0.5, 0.3665], ["Ga", 0.1667, 0.8333, 0.3665], ["Ga", 0.0, 0.0, 0.3665], ["Ga", 0.1667, 0.3333, 0.3665], ["Ga", 0.3333, 0.6667, 0.3665], ["Ga", 0.3333, 0.1667, 0.3665], ["Ga", 0.5, 0.5, 0.3665], ["Ga", 0.6667, 0.8333, 0.3665], ["Ga", 0.5, 0.0, 0.3665], ["Ga", 0.6667, 0.3333, 0.3665], ["Ga", 0.8333, 0.6667, 0.3665], ["Ga", 0.8333, 0.1667, 0.3665], ["N", 0.1667, 0.6667, 0.3533], ["N", 0.3333, 1.0, 0.3533], ["N", 0.1667, 0.1667, 0.3533], ["N", 0.3333, 0.5, 0.3533], ["N", 0.5, 0.8333, 0.3533], ["N", 0.5, 0.3333, 0.3533], ["N", 0.6667, 0.6667, 0.3533], ["N", 0.8333, 1.0, 0.3533], ["N", 0.6667, 0.1667, 0.3533], ["N", 0.8333, 0.5, 0.3533], ["N", 0.0, 0.8333, 0.3533], ["N", 1.0, 0.3333, 0.3533], ["H", 0.3333, 1.0, 0.3321], ["H", 0.1667, 0.1667, 0.3321], ["H", 0.3333, 0.5, 0.3321], ["H", 0.5, 0.8333, 0.3321], ["H", 0.6667, 0.6667, 0.3321], ["H", 0.6667, 0.1667, 0.3321], ["H", 0.8333, 0.5, 0.3321], ["H", 0.0, 0.8333, 0.3321], ["H", 1.0, 0.3333, 0.3321], ["Ga", 0.9986, 0.5003, 0.9992], ["Ga", 0.1637, 0.8324, 0.9997], ["Ga", 0.9927, 0.9991, 0.0022], ["Ga", 0.1703, 0.3314, 0.9998], ["Ga", 0.3351, 0.6663, 0.9999], ["Ga", 0.3254, 0.1599, 0.0002], ["Ga", 0.5002, 0.5049, 0.0], ["Ga", 0.6642, 0.8367, 0.0015], ["Ga", 0.4999, 0.0024, 0.9989], ["Ga", 0.6628, 0.3373, 0.9998], ["Ga", 0.8354, 0.6694, 0.9999], ["Ga", 0.8328, 0.1728, 0.0004], ["N", 0.1664, 0.6668, 0.0124], ["N", 0.3324, 0.9983, 0.0128], ["N", 0.1638, 0.1638, 0.0141], ["N", 0.3346, 0.5004, 0.0142], ["N", 0.4973, 0.836, 0.0136], ["N", 0.4924, 0.3323, 0.0124], ["N", 0.6676, 0.67, 0.013], ["N", 0.8286, 0.0036, 0.014], ["N", 0.6636, 0.1709, 0.0136], ["N", 0.8326, 0.5006, 0.0133], ["N", 0.9987, 0.8333, 0.0143], ["N", 0.0032, 0.3358, 0.0127], ["Ga", 0.1667, 0.6667, 0.0532], ["Ga", 0.3336, 0.9996, 0.0535], ["Ga", 0.1668, 0.1669, 0.0541], ["Ga", 0.3336, 0.5, 0.0539], ["Ga", 0.4991, 0.8339, 0.0538], ["Ga", 0.4989, 0.3332, 0.0534], ["Ga", 0.6671, 0.6671, 0.0537], ["Ga", 0.8327, 0.0008, 0.0542], ["Ga", 0.666, 0.1671, 0.0536], ["Ga", 0.8336, 0.5, 0.0536], ["Ga", 0.9999, 0.8329, 0.0541], ["Ga", 0.0009, 0.334, 0.0534], ["N", 0.0, 0.5, 0.0672], ["N", 0.1667, 0.8333, 0.0672], ["N", 0.0, 0.0, 0.0672], ["N", 0.1667, 0.3333, 0.0672], ["N", 0.3333, 0.6667, 0.0672], ["N", 0.3333, 0.1667, 0.0672], ["N", 0.5, 0.5, 0.0672], ["N", 0.6667, 0.8333, 0.0672], ["N", 0.5, 0.0, 0.0672], ["N", 0.6667, 0.3333, 0.0672], ["N", 0.8333, 0.6667, 0.0672], ["N", 0.8333, 0.1667, 0.0672], ["Ga", 0.0, 0.5, 0.1078], ["Ga", 0.1667, 0.8333, 0.1078], ["Ga", 0.0, 0.0, 0.1078], ["Ga", 0.1667, 0.3333, 0.1078], ["Ga", 0.3333, 0.6667, 0.1078], ["Ga", 0.3333, 0.1667, 0.1078], ["Ga", 0.5, 0.5, 0.1078], ["Ga", 0.6667, 0.8333, 0.1078], ["Ga", 0.5, 0.0, 0.1078], ["Ga", 0.6667, 0.3333, 0.1078], ["Ga", 0.8333, 0.6667, 0.1078], ["Ga", 0.8333, 0.1667, 0.1078], ["N", 0.1667, 0.6667, 0.121], ["N", 0.3333, 1.0, 0.121], ["N", 0.1667, 0.1667, 0.121], ["N", 0.3333, 0.5, 0.121], ["N", 0.5, 0.8333, 0.121], ["N", 0.5, 0.3333, 0.121], ["N", 0.6667, 0.6667, 0.121], ["N", 0.8333, 1.0, 0.121], ["N", 0.6667, 0.1667, 0.121], ["N", 0.8333, 0.5, 0.121], ["N", 0.0, 0.8333, 0.121], ["N", 1.0, 0.3333, 0.121], ["Ga", 0.1667, 0.6667, 0.1616], ["Ga", 0.3333, 1.0, 0.1616], ["Ga", 0.1667, 0.1667, 0.1616], ["Ga", 0.3333, 0.5, 0.1616], ["Ga", 0.5, 0.8333, 0.1616], ["Ga", 0.5, 0.3333, 0.1616], ["Ga", 0.6667, 0.6667, 0.1616], ["Ga", 0.8333, 1.0, 0.1616], ["Ga", 0.6667, 0.1667, 0.1616], ["Ga", 0.8333, 0.5, 0.1616], ["Ga", 0.0, 0.8333, 0.1616], ["Ga", 1.0, 0.3333, 0.1616], ["N", 0.0, 0.5, 0.1749], ["N", 0.1667, 0.8333, 0.1749], ["N", 0.0, 0.0, 0.1749], ["N", 0.1667, 0.3333, 0.1749], ["N", 0.3333, 0.6667, 0.1749], ["N", 0.3333, 0.1667, 0.1749], ["N", 0.5, 0.5, 0.1749], ["N", 0.6667, 0.8333, 0.1749], ["N", 0.5, 0.0, 0.1749], ["N", 0.6667, 0.3333, 0.1749], ["N", 0.8333, 0.6667, 0.1749], ["N", 0.8333, 0.1667, 0.1749], ["Ga", 0.0, 0.5, 0.2155], ["Ga", 0.1667, 0.8333, 0.2155], ["Ga", 0.0, 0.0, 0.2155], ["Ga", 0.1667, 0.3333, 0.2155], ["Ga", 0.3333, 0.6667, 0.2155], ["Ga", 0.3333, 0.1667, 0.2155], ["Ga", 0.5, 0.5, 0.2155], ["Ga", 0.6667, 0.8333, 0.2155], ["Ga", 0.5, 0.0, 0.2155], ["Ga", 0.6667, 0.3333, 0.2155], ["Ga", 0.8333, 0.6667, 0.2155], ["Ga", 0.8333, 0.1667, 0.2155], ["N", 0.1667, 0.6667, 0.2288], ["N", 0.3333, 1.0, 0.2288], ["N", 0.1667, 0.1667, 0.2288], ["N", 0.3333, 0.5, 0.2288], ["N", 0.5, 0.8333, 0.2288], ["N", 0.5, 0.3333, 0.2288], ["N", 0.6667, 0.6667, 0.2288], ["N", 0.8333, 1.0, 0.2288], ["N", 0.6667, 0.1667, 0.2288], ["N", 0.8333, 0.5, 0.2288], ["N", 0.0, 0.8333, 0.2288], ["N", 1.0, 0.3333, 0.2288], ["H", 0.3333, 1.0, 0.25], ["H", 0.1667, 0.1667, 0.25], ["H", 0.3333, 0.5, 0.25], ["H", 0.5, 0.8333, 0.25], ["H", 0.6667, 0.6667, 0.25], ["H", 0.6667, 0.1667, 0.25], ["H", 0.8333, 0.5, 0.25], ["H", 0.0, 0.8333, 0.25], ["H", 1.0, 0.3333, 0.25], ["O", 0.7976, 0.4989, 0.917], ["O", 0.1393, 0.457, 0.9086], ["O", 0.9468, 0.7374, 0.7234], ["Al", 0.2208, 0.035, 0.7393], ["Al", 0.8645, 0.0166, 0.6345], ["O", 0.2677, 0.1712, 0.8232], ["Mg", 0.7393, 0.6256, 0.7267], ["O", 0.5239, 0.1479, 0.6715], ["O", 0.8308, 0.9695, 0.7212], ["Mg", 0.2065, 0.6908, 0.7289], ["O", 0.992, 0.4889, 0.6197], ["O", 0.5816, 0.4476, 0.6688], ["O", 0.03, 0.346, 0.6668], ["O", 0.6034, 0.7728, 0.8465], ["O", 0.6957, 0.2207, 0.7595], ["O", 0.1667, 0.4268, 0.7619], ["O", 0.7995, 0.5973, 0.7677], ["Al", 0.5251, 0.8592, 0.6349], ["Al", 0.8407, 0.9502, 0.758], ["Mg", 0.811, 0.3443, 0.9436], ["Mg", 0.138, 0.8782, 0.892], ["Mg", 0.8061, 0.4226, 0.7473], ["O", 0.6307, 0.6778, 0.7022], ["O", 0.4981, 0.2773, 0.858], ["O", 0.9464, 0.893, 0.7731], ["O", 0.2186, 0.6618, 0.8036], ["Al", 0.0772, 0.8308, 0.6987], ["O", 0.7498, 0.9987, 0.9176], ["Mg", 0.5857, 0.7143, 0.8884], ["Al", 0.6746, 0.017, 0.9487], ["Mg", 0.4145, 0.9199, 0.8597], ["Mg", 0.2612, 0.6563, 0.8979], ["O", 0.0642, 0.206, 0.8112], ["Mg", 0.4586, 0.3393, 0.7382], ["O", 0.1103, 0.0051, 0.7075], ["Mg", 0.6804, 0.9662, 0.8386], ["Mg", 0.5052, 0.1771, 0.9413], ["Mg", 0.8755, 0.3368, 0.8387], ["Mg", 0.3749, 0.5349, 0.752], ["Mg", 0.2019, 0.4158, 0.6936], ["Mg", 0.6779, 0.3508, 0.6883], ["O", 0.1435, 0.8401, 0.9618], ["Mg", 0.7972, 0.1568, 0.7307], ["Mg", 0.9368, 0.5286, 0.8857], ["Mg", 0.6372, 0.3415, 0.8933], ["Al", 0.5335, 0.1019, 0.7459], ["O", 0.6774, 0.6905, 0.9231], ["Al", 0.9626, 0.6342, 0.6414], ["O", 0.5015, 0.9977, 0.6202], ["O", 0.3492, 0.6433, 0.9628], ["O", 0.201, 0.3379, 0.9626], ["O", 0.3124, 0.7213, 0.8599], ["Al", 0.6911, 0.5467, 0.9407], ["O", 0.193, 0.2919, 0.8683], ["O", 0.6071, 0.0148, 0.87], ["Al", 0.6371, 0.4081, 0.8375], ["Mg", 0.0011, 0.667, 0.9412], ["O", 0.6909, 0.8905, 0.6203], ["O", 0.9237, 0.1417, 0.7605], ["O", 0.1747, 0.8975, 0.765], ["Mg", 0.6045, 0.1508, 0.8], ["Mg", 0.912, 0.2171, 0.7954], ["O", 0.3812, 0.7116, 0.745], ["O", 0.5019, 0.4773, 0.7677], ["O", 0.6134, 0.3113, 0.6205], ["O", 0.293, 0.999, 0.8705], ["O", 0.6515, 0.4226, 0.7237], ["O", 0.892, 0.2407, 0.8785], ["O", 0.9863, 0.9908, 0.9647], ["Al", 0.4962, 0.5199, 0.6894], ["Al", 0.6317, 0.4734, 0.6349], ["O", 0.8103, 0.1761, 0.9628], ["O", 0.0935, 0.6924, 0.9029], ["O", 0.2475, 0.8636, 0.7073], ["O", 0.5792, 0.9984, 0.7238], ["O", 0.9924, 0.9882, 0.6189], ["Al", 0.5126, 0.5943, 0.8392], ["O", 0.3033, 0.1351, 0.9601], ["O", 0.4763, 0.9731, 0.7724], ["Al", 0.076, 0.3486, 0.8799], ["O", 0.098, 0.771, 0.6169], ["O", 0.8927, 0.1806, 0.6193], ["O", 0.4964, 0.4961, 0.618], ["O", 0.469, 0.3148, 0.9166], ["O", 0.4448, 0.7063, 0.913], ["Mg", 0.8448, 0.8861, 0.9338], ["O", 0.6691, 0.871, 0.7681], ["Al", 0.9843, 0.0597, 0.7006], ["O", 0.0685, 0.2325, 0.7129], ["O", 0.0455, 0.9323, 0.9176], ["Mg", 0.1257, 0.9403, 0.6366], ["Al", 0.5272, 0.8673, 0.753], ["Mg", 0.3004, 0.8688, 0.7928], ["Al", 0.9831, 0.7485, 0.7604], ["Al", 0.7331, 0.1138, 0.8941], ["O", 0.8331, 0.3265, 0.7109], ["O", 0.8371, 0.6619, 0.9619], ["O", 0.6695, 0.2044, 0.9151], ["O", 0.3216, 0.1079, 0.6226], ["O", 0.3718, 0.4289, 0.7163], ["O", 0.0004, 0.4979, 0.9602], ["O", 0.4059, 0.1388, 0.7355], ["O", 0.9536, 0.406, 0.7997], ["Mg", 0.3848, 0.343, 0.8827], ["Al", 0.9689, 0.4362, 0.6882], ["O", 0.3651, 0.5142, 0.667], ["O", 0.0736, 0.4677, 0.854], ["O", 0.6279, 0.5514, 0.8219], ["Mg", 0.4475, 0.9637, 0.6914], ["O", 0.4188, 0.0184, 0.8225], ["Mg", 0.114, 0.0716, 0.7934], ["Al", 0.1287, 0.9849, 0.9499], ["Mg", 0.6855, 0.8667, 0.692], ["O", 0.397, 0.6905, 0.6192], ["O", 0.3258, 0.493, 0.8282], ["O", 0.8005, 0.6077, 0.6219], ["O", 0.6315, 0.3441, 0.8035], ["Al", 0.2125, 0.2954, 0.8314], ["Al", 0.4886, 0.143, 0.6368], ["Al", 0.3643, 0.1169, 0.8427], ["O", 0.1938, 0.1646, 0.757], ["O", 0.5362, 0.8728, 0.6699], ["Al", 0.5137, 0.685, 0.9442], ["O", 0.5131, 0.528, 0.872], ["O", 0.0457, 0.6156, 0.7576], ["O", 0.6485, 0.8491, 0.9627], ["O", 0.6514, 0.3562, 0.9617], ["Al", 0.1032, 0.2547, 0.749], ["O", 0.8797, 0.5005, 0.6675], ["Al", 0.3585, 0.5204, 0.6322], ["Al", 0.0197, 0.3534, 0.6322], ["Mg", 0.3598, 0.3326, 0.9471], ["O", 0.1304, 0.5433, 0.7029], ["Al", 0.6424, 0.5007, 0.7874], ["O", 0.5212, 0.5241, 0.9601], ["Al", 0.0964, 0.5249, 0.7809], ["Mg", 0.1676, 0.4805, 0.9477], ["O", 0.88, 0.005, 0.6697], ["O", 0.7784, 0.43, 0.8586], ["Al", 0.2307, 0.5899, 0.8358], ["O", 0.0296, 0.7908, 0.6642], ["O", 0.1899, 0.3933, 0.618], ["O", 0.5224, 0.0217, 0.9603], ["O", 0.754, 0.1419, 0.8196]]}, "definitions": "The barrier for holes is the channel's valence edge less the insulator's, and that for electrons is the insulator's conduction edge less the channel's. By our own rule, the glass's valence edge passes over one filled level for every 20 anions, which in oxides usually puts it 0.2 to 0.7 eV under the highest, and with nitrogen can put it further. Its conduction edge passes over up to as many empty levels that are spread over fewer than ten atoms.", "run_times": ["r²SCAN and HSE06 on the channel's crystal (4 atoms): 11 s on 16 vCPUs (Intel Xeon).", "melt, quench and vibrations of the glass with PET-MAD, 6 runs (126 atoms): 1,269 to 2,663 s each on 4 vCPUs (AMD EPYC, Intel Xeon).", "r²SCAN relaxation of the glass in the DFT code, 6 runs (126 atoms): 90 to 244 s each on 16 vCPUs (AMD EPYC, Intel Xeon).", "levels of the glass in the DFT code, once with HSE06 and twice with dielectric-dependent PBE0, 6 runs (126 atoms): 185 to 324 s each on 16 vCPUs (AMD EPYC).", "melt and quench of the insulator on the channel with PET-MAD, 10 runs (312 atoms): 692 to 1,332 s each on 16 vCPUs (AMD EPYC, Intel Xeon).", "r²SCAN relaxation of the stack in the DFT code, 10 runs (402 atoms): 285 to 746 s each on 16 vCPUs (AMD EPYC, Intel Xeon)."]}